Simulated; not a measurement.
{"formula": "Ge4Se3S", "space_group": "P-1", "property": "a dopant's or impurity's charge states, levels and formation energy", "of": {"defect": "Fe on Ge's site", "site": ["Ge", "2i", 0.2418, 0.616, 0.6208]}, "series": ["Guests on Ge's site in Ge4Se3S (P-1)", "Fe on Ge's site in different crystals"], "results": {"r²SCAN+rVV10": {"method": {"name": "r²SCAN+rVV10 supercell at one k-point, searched from several starting structures in PBEsol, corrected for its size, and set against HSE06's band edges, with the energies of the states that are stable or nearly so from a larger supercell of 144 atoms at four k-points", "program": "VASP 6.6.1 for the supercells and the alignment of the band edges, and our DFT code for the host's permittivities, gap in HSE06 and competing phases, with our own scripts for the search, the relaxations and the size correction", "known_error": "As it's run here, against 45 measured levels of 3d metals on a site (19 in Si or Ge), this method was 0.21 eV off on average, or 17% of the gap (101% at worst), and mostly too high, where guessing mid-gap is 24% off. Any that it didn't find in the gap (8) count as at its edge. That missed our pass mark, since it often mistook the change from one guest to another. As it's run here, 30 levels of 3d metals were 0.19 eV from measured ones on average, or 22% of their mean depth, and mostly too high. Any that it didn't find in the gap (1) count as at its edge. The tests of the method as it's run here weren't blind: the calculation, and our rules for which values count, were refined after results on those cases had been seen, though nothing was fitted to them. With earlier builds and no larger supercell, a blind test passed our mark on 28 levels of Ti to Cu, nearly all in tetrahedral semiconductors, whose depths were 0.18 eV from measured ones on average (21% of the mean depth), though both in gaps of over 3.5 eV were 0.8 eV too high. Formation energies were checked only for 8 interstitial 3d metals in Si, and were 0.43 eV (16%) from measured ones on average, and mostly too low.", "formation_energies": "They are VASP's, all lowered by 0.01 eV, which is our DFT code's difference from it on single points at a charge of 0, each with its own elements. That is because VASP's PAW files here are lighter."}, "values": {"host_band_gap_in_HSE06_eV": 1.46, "stable_charges": [0, -1], "transition_levels": [{"charges": "0/-1", "above_valence_band_eV": 1.05, "below_conduction_band_eV": 0.41}], "formation_energy_with_fermi_level_at_valence_band_top_eV": {"+1": 1.06, "0": 1.03, "-1": 2.08, "-2": 3.61}, "formation_energy_with_fermi_level_in_mid_gap_eV": 1.03, "growth_for_these_energies": {"favours_the_defect": "most", "chemical_potentials_from_elements_at_0_K_eV": {"Fe": -0.56, "Ge": 0.0}, "in_equilibrium_with": ["the phases into which the crystal would decompose, in its place", "elemental Ge", "solid GeS₂ from the Materials Project", "solid Fe₂GeS₄ from our own calculations"]}, "unpaired_electrons": {"0": 4, "-1": 3}}, "bader_charges": {"method": "Bader's partition of r²SCAN+rVV10's density in our DFT code, on VASP's structures and spins, in units of e. They are usually much smaller than formal charges.", "by_the_cell's_charge": {"0": {"guest": 0.96, "atom_that_it_replaces": 0.74, "nearest_neighbours": [{"element": "Se", "count": 3, "mean_charge": -0.74, "in_the_perfect_crystal": -0.68}, {"element": "S", "count": 1, "mean_charge": -0.91, "in_the_perfect_crystal": -0.86}]}, "−1": {"guest": 0.74, "atom_that_it_replaces": 0.74, "nearest_neighbours": [{"element": "Ge", "count": 1, "mean_charge": 0.61, "in_the_perfect_crystal": 0.74}, {"element": "Se", "count": 3, "mean_charge": -0.73, "in_the_perfect_crystal": -0.68}, {"element": "S", "count": 1, "mean_charge": -0.93, "in_the_perfect_crystal": -0.86}]}}}, "second_code": {"method": "Our DFT code repeated the stable states in r²SCAN+rVV10 as single points on VASP's structures and spins, with its own PAW files and its own energies of the elements. It then searched each for a lower electronic state, with the spin free and the atoms held. The structures, the band edges, any change in a larger supercell and any hydrogen-like estimate are taken from the first calculation, so those aren't checked.", "levels_above_valence_band": {"(0/−1)": {"VASP_eV": 1.05, "dft_eV": 1.08, "difference_as_percent_of_the_gap": 2.1}}, "formation_energy_from_the_elements_in_mid_gap": {"VASP_eV": 0.49, "dft_eV": 0.47, "difference_as_percent": -2.7}, "search_by_charge": {"0": "It found no state more than 0.05 eV lower.", "−1": "It found no state more than 0.05 eV lower."}}}, "HSE06": {"method": {"name": "HSE06 supercell at one k-point, with the atoms relaxed from where r²SCAN+rVV10 left them after a search in PBEsol, and corrected for its size, with r²SCAN+rVV10's changes of energy in a larger supercell of 144 atoms at four k-points", "program": "Our DFT code, after the semilocal runs in VASP 6.6.1, with our own scripts for the search, the relaxations and the size correction", "known_error": "As it's run here, against 45 measured levels of 3d metals on a site (19 in Si or Ge), this method was 0.18 eV off on average, or 16% of the gap (101% at worst), where guessing mid-gap is 24% off. Any that it didn't find in the gap (7) count as at its edge. That missed our pass mark, since it often mistook the change from one guest to another. As it's run here, 30 levels of 3d metals were 0.18 eV from measured ones on average, or 21% of their mean depth. Any that it didn't find in the gap (5) count as at its edge. The tests of the method as it's run here weren't blind: the calculation, and our rules for which values count, were refined after results on those cases had been seen, though nothing was fitted to them."}, "values": {"host_band_gap_eV": 1.46, "stable_charges": [0, -2], "further_charges_may_be_stable": true, "transition_levels": [{"charges": "0/-2", "above_valence_band_eV": 1.38, "below_conduction_band_eV": 0.08}]}}, "DD-RSH-CAM": {"method": {"name": "DD-RSH-CAM supercell at one k-point, with the atoms relaxed from where r²SCAN+rVV10 left them after a search in PBEsol, and also from where the other hybrid did, and corrected for its size, with r²SCAN+rVV10's changes of energy in a larger supercell of 144 atoms at four k-points", "program": "Our DFT code, after the semilocal runs in VASP 6.6.1, with our own scripts for the search, the relaxations and the size correction", "known_error": "As it's run here, against 42 measured levels of 3d metals on a site (19 in Si or Ge), this method was 0.23 eV off on average, or 19% of the gap (89% at worst), where guessing mid-gap is 24% off. Any that it didn't find in the gap (7) count as at its edge. That missed our pass mark, since it often mistook the change from one guest to another. It gave no value for 3 more. As it's run here, 27 levels of 3d metals were 0.44 eV from measured ones on average, or 51% of their mean depth. We count that as a miss. Any that it didn't find in the gap (7) count as at its edge. It gave no value for 3 more, which may be the harder ones. The tests of the method as it's run here weren't blind: the calculation, and our rules for which values count, were refined after results on those cases had been seen, though nothing was fitted to them."}, "values": {"host_band_gap_eV": 1.41, "stable_charges": [0, -2], "further_charges_may_be_stable": true, "transition_levels": [{"charges": "0/-2", "above_valence_band_eV": 1.37, "below_conduction_band_eV": 0.04}]}}}, "formation_energy_from_the_elements_in_mid_gap": {"about": "The guest comes from its element at 0 K, and any atom that it replaces returns to its own, so no compound limits their chemical potentials. The Fermi level is in the middle of HSE06's gap, and each method has its own lowest charge there. The elements have r²SCAN's structures and magnetic orders in each method, but for weak moments and moves worth under 0.05 eV, and any change that r²SCAN found in a larger supercell is added in each. Unless it's noted otherwise, the r²SCAN and rev-vdW-DF2 values are VASP's, shifted by our DFT code's difference from it on single points in r²SCAN. The HSE06 value comes from the same code and supercells as its levels, with no dispersion forces. The rev-vdW-DF2 value comes from single points in VASP on r²SCAN's structures and spins, at each charge within 0.5 eV of the lowest in r²SCAN. HSE06's and rev-vdW-DF2's formation energies haven't been checked against measurements. HSE06's value rests on elemental Fe, and a hybrid is poorly suited to a magnetic metal.", "r²SCAN+rVV10": {"program": "VASP, shifted towards our DFT code", "charge": 0, "energy_eV": 0.47}, "HSE06": {"program": "our DFT code", "charge": 0, "energy_eV": -0.4, "by_charge_with_fermi_level_at_valence_band_top_eV": {"0": -0.4, "−2": 2.36}}, "rev-vdW-DF2": {"program": "VASP, shifted towards our DFT code", "charge": 0, "energy_eV": 1.16}, "agreement": {"on_the_sign": "they disagree", "spread_eV": 1.56, "spread_as_percent_of_the_mean_size": 231}}, "explaining_quantities": {"about": "These are for the first supercell, and the charges that came out stable, except those whose energy is only an estimate. Each functional relaxes from the last one's structure, and stops once it's predicted to gain under 8 meV more (16 in r²SCAN, after its first step), so distances may be a few hundredths of an Å off its own minimum, or still the last one's. One k-point can split bonds that should be equal, by as much as 6% for a soft centre in a narrow gap, and so a splitting of that size doesn't show a real distortion. A guest's move off its site may be false too. Orbitals are Kohn–Sham ones at the supercell's one k-point, which misses the band edges, and count from that functional's own valence-band top with no correction for the cell's charge, so they aren't transition levels. The nearest atoms needn't all be bonded.", "host_band_edges_on_r²SCAN+rVV10's_structure_with_the_mean_potentials_aligned": {"r²SCAN+rVV10": {"valence_band_top_eV": 0.0, "conduction_band_bottom_eV": 1.1}, "HSE06": {"valence_band_top_eV": -0.16, "conduction_band_bottom_eV": 1.3}}, "host_static_permittivity_in_r²SCAN_principal_values": [17.0, 17.6, 21.9], "r²SCAN+rVV10": {"moments_and_shares": "within VASP's atomic spheres", "nearest_atoms_of_the_replaced_atom_Å": {"S": [2.44], "Se": [2.57, 2.59]}, "by_charge": {"0": {"nearest_atoms_Å": {"S": [2.31], "Se": [2.5, 2.59, 2.66]}, "guest_off_its_site_Å": 0.71, "largest_move_of_a_host_atom_Å": 0.6, "the_cell's_moment_μB": 4, "moment_on_the_guest_μB": 3.39, "highest_filled_orbital": {"eV": -0.07, "percent_on_the_guest": 5}, "lowest_empty_orbital": {"eV": 0.89, "percent_on_the_guest": 83}}, "-1": {"nearest_atoms_Å": {"S": [2.39], "Se": [2.6, 2.61, 2.68], "Ge": [2.65]}, "guest_off_its_site_Å": 0.8, "largest_move_of_a_host_atom_Å": 0.71, "the_cell's_moment_μB": 3, "moment_on_the_guest_μB": 3.02, "highest_filled_orbital": {"eV": 0.57, "percent_on_the_guest": 82}, "lowest_empty_orbital": {"eV": 1.24, "percent_on_the_guest": 8}}}}, "HSE06": {"moments_and_shares": "Hirshfeld's and Voronoi's, in our DFT code", "nearest_atoms_of_the_replaced_atom_Å": {"S": [2.43], "Se": [2.57, 2.57]}, "by_charge": {"0": {"nearest_atoms_Å": {"S": [2.37], "Se": [2.52, 2.62, 2.71]}, "guest_off_its_site_Å": 0.64, "largest_move_of_a_host_atom_Å": 0.49, "the_cell's_moment_μB": 4, "moment_on_the_guest_μB": 3.58, "highest_filled_orbital": {"eV": -0.1, "percent_on_the_guest": 1}, "lowest_empty_orbital": {"eV": 1.61, "percent_on_the_guest": 4}}, "-2": {"nearest_atoms_Å": {"S": [2.41], "Se": [2.57, 2.75, 2.89], "Ge": [2.63, 2.79]}, "guest_off_its_site_Å": 0.76, "largest_move_of_a_host_atom_Å": 0.52, "the_cell's_moment_μB": 4, "moment_on_the_guest_μB": 3.52, "highest_filled_orbital": {"eV": 0.69, "percent_on_the_guest": 8}, "lowest_empty_orbital": {"eV": 1.62, "percent_on_the_guest": 6}}}}, "DD-RSH-CAM": {"moments_and_shares": "Hirshfeld's and Voronoi's, in our DFT code", "nearest_atoms_of_the_replaced_atom_Å": {"S": [2.43], "Se": [2.58, 2.58]}, "by_charge": {"0": {"nearest_atoms_Å": {"S": [2.42], "Se": [2.55, 2.67, 2.76]}, "guest_off_its_site_Å": 0.59, "largest_move_of_a_host_atom_Å": 0.42, "the_cell's_moment_μB": 4, "moment_on_the_guest_μB": 3.76, "highest_filled_orbital": {"eV": -0.11, "percent_on_the_guest": 1}, "lowest_empty_orbital": {"eV": 1.54, "percent_on_the_guest": 6}}, "-2": {"nearest_atoms_Å": {"S": [2.45], "Se": [2.59, 2.85, 2.87], "Ge": [2.77, 2.84]}, "guest_off_its_site_Å": 0.62, "largest_move_of_a_host_atom_Å": 0.48, "the_cell's_moment_μB": 4, "moment_on_the_guest_μB": 3.77, "highest_filled_orbital": {"eV": 0.68, "percent_on_the_guest": 9}, "lowest_empty_orbital": {"eV": 1.59, "percent_on_the_guest": 2}}}}}, "structure": {"host": {"relaxed_in": "r²SCAN+rVV10", "relaxed_by": "our DFT code", "cell": {"a": 5.879, "b": 5.879, "c": 11.485, "alpha": 101.76, "beta": 102.22, "gamma": 100.71}, "sites": [["Ge", "2i", 0.1277, 0.246, 0.1248], ["Ge", "2i", 0.2418, 0.616, 0.6208], ["Ge", "2i", 0.2437, 0.8702, 0.3798], ["Ge", "2i", 0.3627, 0.2547, 0.8678], ["Se", "2i", 0.2075, 0.697, 0.1512], ["Se", "2i", 0.2975, 0.8064, 0.8498], ["Se", "2i", 0.3033, 0.2989, 0.3545], ["S", "2i", 0.1889, 0.2112, 0.6502]], "starting_structure": "an ordered model of a disordered alloy, made by putting other elements into a structure from the Materials Project or the Crystallography Open Database and relaxing it with the learned potential PET-OMat"}, "defect_in_r²SCAN+rVV10": {"supercell_vectors_Å": [[-11.759, 0.017, -0.021], [3.539, -2.952, -10.849], [-3.71, -11.548, 0.007]], "the_16_nearest_atoms_from_the_guest_by_charge_Å": {"0": [["S", -0.32, -2.19, 0.66], ["Se", 2.27, 0.83, 0.62], ["Se", -0.77, 0.82, 2.33], ["Se", 1.02, -0.67, -2.37], ["Ge", -2.36, -0.12, -2.07], ["Ge", -0.12, 2.61, -2.09], ["Ge", -2.69, -2.47, 0.36], ["Ge", 0.09, -2.36, 3.04], ["Se", -3.8, 0.88, 0.68], ["Ge", 2.13, 3.35, 0.36], ["Ge", 3.18, -2.38, 0.45], ["Ge", 1.06, -3.25, -2.15], ["Ge", 2.5, 0.52, 3.14], ["Ge", 3.56, -0.18, -2.09], ["S", -1.46, 3.84, 0.71], ["S", -2.48, 2.25, -2.51]], "-1": [["S", -0.16, -2.24, 0.84], ["Se", 1.23, -0.75, -2.16], ["Se", 2.34, 0.77, 0.85], ["Ge", -2.08, -0.1, -1.63], ["Se", -0.69, 0.79, 2.47], ["Ge", 0.02, 2.51, -1.79], ["Ge", -2.5, -2.51, 0.55], ["S", -2.33, 2.24, -2.23], ["Se", -3.73, 0.89, 0.94], ["Ge", 0.2, -2.37, 3.21], ["Ge", 1.24, -3.31, -1.91], ["Ge", 2.28, 3.26, 0.61], ["Ge", 3.27, -2.4, 0.7], ["S", -1.35, 3.8, 0.96], ["Ge", 3.77, -0.26, -1.86], ["Ge", 2.58, 0.51, 3.35]]}}}, "notes": {"on all the methods": ["Charges from +2 to −2 were calculated, in a supercell of 64 atoms whose images lie 11.8 Å apart. There, at one mean-value k-point, away from Γ, VASP relaxed 203 defect structures with PBEsol, and then, with r²SCAN+rVV10, the best at each charge that the defect held. A relaxation stops, often at its first step in the second functional, once it is predicted to gain under 4 meV more in the first or 8 meV in the second (16 after its first step), and that gain is counted. One that runs out of steps may have up to 50 meV left. The size correction (after Kumagai and Oba) uses a static permittivity of 17 to 22 by axis. Of the structures in PBEsol, 48 began from random distortions on the reported site, at charges of +1, 0, −1 and −2, and eight of these came to no usable end. Where PBEsol left other forms near the best there, the lowest few were relaxed in r²SCAN+rVV10 too. Last, seven in PBEsol began from the best structure of a nearby charge. That stage found no clearly lower state that is counted. Since the first supercell's size can decide between close structures, two more of them, at charges of 0 and −1, were relaxed in r²SCAN+rVV10 in a larger one too. No clearly lower state came of that. Each of three sites of Ge had its own search through the charges. The numbers here are for the site Ge2, on which the defect costs least in r²SCAN+rVV10, to within 0.1 eV, in mid-gap. Of the four sites that Ge has, only three were calculated.", "The levels on the other sites are only for information, and are from r²SCAN+rVV10's energies in the first supercell, counted from HSE06's valence-band top. On Ge3 it costs 0.09 eV more in mid-gap, and has (+1/0) at 0.01 eV; (0/−1) at 1.09 eV; (−1/−2) at 1.13 eV; (−2/−3) at 1.39 eV. On Ge1 it costs 0.18 eV more in mid-gap, and has (+1/0) at 0.08 eV; (0/−1) at 1.10 eV; (−1/−2) at 1.42 eV.", "An electron that might trap itself beside it wasn't sought.", "Only the nearest neighbours are listed, so longer bonds may be left out.", "An element's sites are numbered in the order in which the structure lists them.", "Every value leaves out spin–orbit coupling, which in r²SCAN+rVV10 hardly changes the host's gap.", "The host was relaxed with its symmetry kept. On a coarser k-mesh that both codes took, VASP's gap with the supercell's PAW files differs from our DFT code's in HSE06 by −0.006 eV (−0.4%), and in DD-RSH-CAM by +0.026 eV (+1.8%).", "DD-RSH-CAM's share of exact exchange comes from the electronic permittivity in r²SCAN, and wasn't made self-consistent. Fitted to the screening in the random-phase approximation on r²SCAN's bands, its inverse range is 1.24 Å⁻¹.", "The search can still miss a lower structure. In 91 settled defects of a random sample, twelve further random starting structures at each charge that they held lowered the least energy at some Fermi level by over 0.1 eV in 11, in r²SCAN's first supercell. The median of those falls was 0.4 eV (17% of the gap), and the largest 1.9 eV. Counting unstable charges too, 27 of 424 states fell by over 0.1 eV. This record's values include no such further random structures.", "To scale any error here, 0.1 eV is 6.9% of this crystal's gap in HSE06. The tests and other runs of ours that the methods' notes cite mostly used earlier builds of the programs."], "on r²SCAN+rVV10": ["Aligned by the mean electrostatic potential, HSE06's valence-band top lies 0.16 eV below r²SCAN+rVV10's, and its conduction-band bottom 0.19 eV above r²SCAN+rVV10's, whose gap is 1.10 eV with the supercell's settings. Unless it is said below, a deep level stays put while those edges move, so its depth changes by that edge's shift.", "With r²SCAN+rVV10, VASP also relaxed the states that are stable or nearly so in a larger supercell, of 144 atoms whose images lie 15.6 Å apart, and corrected them likewise. That changed their energies by −0.10 eV at 0, −0.10 eV at −1 and −0.08 eV at −2. In that cell they and the perfect crystal were last relaxed with four k-points in place of one, which by itself changed their energies by up to 0.03 eV, except that a state with a trapped or a widely spread carrier kept one, and takes that change from a state without it. One more state was run in that cell, but at a charge of +1, a carrier that was held in the first cell didn't stay localised there by our test, which can be too strict, so its energy is less sure. The results include those changes, while the structures and the relaxation that follows a capture are the first cell's. Any other charge takes the change of the nearest one that was repeated. A still larger cell might move the formation energy by up to as much again, either way.", "No positive state was found to be stable in the gap (though the crossing (+1/0) lies only 0.03 eV inside the valence band).", "At a charge of 0, with four unpaired electrons and 91% of the atoms' spin on one Fe, it has 1 S at 2.31 Å and 3 Se at 2.50 to 2.66 Å, where Ge had 1 S at 2.44 Å and 2 Se at 2.57 Å, and lies 0.7 Å off the site. At a charge of −1, with three unpaired electrons and 94% of the atoms' spin on one Fe, it has 1 S at 2.39 Å, 3 Se at 2.60 to 2.68 Å and 1 Ge at 2.65 Å, where Ge had 1 S at 2.44 Å and 2 Se at 2.57 Å, and lies 0.8 Å off the site, and one Se atom has moved 0.7 Å towards the defect's site.", "These energies put the crystal 31 meV per atom above its competing phases of other formulas, so it is taken as level with them, which narrows the chemical potentials' range or fixes them.", "The atoms then move, by 4.5 amu^½ Å in mass-weighted distance, and give 0.30 eV to phonons, so the emission peaks at 0.75 eV. Of that relaxation, 0.05 eV is the correction for the cell's size, mostly for the ions' polarisation beyond it. The motion and its forces are only those within the cell. By the forces that set off that motion, the phonons' mean energy is 19 meV, and so the Huang–Rhys factor is 16. That makes the band 0.18 eV wide at half its height in the cold, and 0.30 eV at 300 K. The two states' parabolas cross 0.47 eV up, which is the classical barrier to capture without light. Any error in HSE06's gap passes into these energies. Stiff modes rule the phonons' mean energy, so the Huang–Rhys factor is a lower bound. This isn't the light of a transition within Fe's own d or f shells, which wasn't calculated. In our tests of an earlier version of this method in GaN, emission peaks were 0.15 to 0.9 eV too low, or 4 to 26% of its gap.", "At a charge of −2 at least one starting structure didn't settle, or moved atoms too far out for this cell, and is left out. Where Fe has a partly filled d or f shell, its levels are less sure, since r²SCAN misplaces such a shell.", "At a charge of −2, where it isn't stable, the last carriers may be the band's own, which only so small a cell holds near the defect.", "The chemical potentials rest on energies at 0 K in r²SCAN+rVV10, by our DFT code, of the elements, the host and any competing phases, each relaxed within its symmetry and searched for lower magnetic states in small cells. Those phases were picked from lists of known and predicted crystals by earlier calculations and learned potentials' estimates, so one may have been missed. Unmeasured cells that seem to be only the host with a little of the guest weren't counted."], "on HSE06": ["Our DFT code then relaxed the perfect cell and five of the defect's structures in HSE06, on the same lattice but without dispersion forces. The perfect cell's atoms moved by up to 0.02 Å, which gained 0.02 eV, and the defect's structures were given the same moves beforehand. The valence-band top and the gap of 1.47 eV are HSE06's by our DFT code for the crystal's own cell, whose atoms were relaxed likewise, but on a k-mesh and with its symmetry kept. That widened the gap by 0.01 eV.", "At each structure's end our DFT code searched for a lower electronic state, with the net spin free. The atoms were held in that search, so it can miss a state that is lower only once they have moved. At a charge of +1 it found a state 0.30 eV lower, with a net moment of 3.0 μB, which isn't counted, since a carrier is in a band or a wide orbital there, which gains too much by exchange with itself in so small a cell.", "With r²SCAN+rVV10, VASP also relaxed the states that are stable or nearly so in a larger supercell, of 144 atoms whose images lie 15.6 Å apart, and corrected them likewise. That changed their energies by −0.10 eV at 0, −0.10 eV at −1 and −0.08 eV at −2. In that cell they and the perfect crystal were last relaxed with four k-points in place of one, which by itself changed their energies by up to 0.03 eV, except that a state with a trapped or a widely spread carrier kept one, and takes that change from a state without it. One more state was run in that cell, but at a charge of +1, a carrier that was held in the first cell didn't stay localised there by our test, which can be too strict, so its energy is less sure. HSE06 wasn't run in that cell, and its energies at those charges are given the same changes. Any other charge takes the change of the nearest one that was repeated.", "As the Fermi level rises through the gap, the defect's charge goes from 0 to −2. (0/−2) lies 1.38 eV above the valence-band top and 0.08 eV below the conduction-band bottom. It takes more than one electron at once, but there the charge −1 lies 0.05 eV higher, so near that a negative U isn't shown. No positive state was found to be stable in the gap (though the crossing (+1/0) lies only 0.47 eV inside the valence band).", "At a charge of 0, with four unpaired electrons and 90% of the atoms' spin on one Fe, it has 1 S at 2.37 Å and 3 Se at 2.52 to 2.71 Å, where Ge had 1 S at 2.44 Å and 2 Se at 2.56 Å, and lies 0.6 Å off the site. At a charge of −2, with four unpaired electrons and 88% of the atoms' spin on one Fe, it has 1 S at 2.41 Å, 3 Se at 2.57 to 2.89 Å and 2 Ge at 2.63 to 2.79 Å, where Ge had 1 S at 2.44 Å and 2 Se at 2.56 Å, and lies 0.8 Å off the site.", "The defect's own relaxation in HSE06 gained 0.03 eV at +1, 0.05 eV at 0, 0.04 eV at −1 and 0.07 eV at −2.", "At a charge of −2 at least one starting structure didn't settle, or moved atoms too far out for this cell, and is left out. Where Fe has a partly filled d or f shell, its levels are less sure, since its starting structures and spins come from semilocal functionals, and a hybrid too can misplace such a shell. That near the conduction-band bottom, and at so high a charge, (0/−2) may not lie in the gap at all, given the error of the correction for the cell's size."], "on DD-RSH-CAM": ["Our DFT code then relaxed the perfect cell and six of the defect's structures in DD-RSH-CAM, on the same lattice but without dispersion forces. The perfect cell's atoms moved by up to 0.02 Å, which gained 0.01 eV, and the defect's structures were given the same moves beforehand. The valence-band top and the gap of 1.41 eV are DD-RSH-CAM's by our DFT code for the crystal's own cell, whose atoms were relaxed likewise, but on a k-mesh and with its symmetry kept. That hardly changed the gap. DD-RSH-CAM's share of exact exchange falls from 100% at short range to 8% at long range, which is the inverse of the crystal's electronic permittivity, and is half way between at 0.4 Å.", "At each structure's end our DFT code searched for a lower electronic state, with the net spin free. The atoms were held in that search, so it can miss a state that is lower only once they have moved. At a charge of +1 it found a state 0.33 eV lower, with a net moment of 3.0 μB, which isn't counted, since a carrier is in a band or a wide orbital there, which gains too much by exchange with itself in so small a cell.", "At a charge of −1 the defect was also relaxed from the structure and spin that it has in HSE06, which gave no clearly lower state that it holds tightly.", "With r²SCAN+rVV10, VASP also relaxed the states that are stable or nearly so in a larger supercell, of 144 atoms whose images lie 15.6 Å apart, and corrected them likewise. That changed their energies by −0.10 eV at 0, −0.10 eV at −1 and −0.08 eV at −2. In that cell they and the perfect crystal were last relaxed with four k-points in place of one, which by itself changed their energies by up to 0.03 eV, except that a state with a trapped or a widely spread carrier kept one, and takes that change from a state without it. One more state was run in that cell, but at a charge of +1, a carrier that was held in the first cell didn't stay localised there by our test, which can be too strict, so its energy is less sure. DD-RSH-CAM wasn't run in that cell, and its energies at those charges are given the same changes. Any other charge takes the change of the nearest one that was repeated.", "As the Fermi level rises through the gap, the defect's charge goes from 0 to −2. (0/−2) lies 1.37 eV above the valence-band top and 0.04 eV below the conduction-band bottom. It takes more than one electron at once, but there the charge −1 lies 0.07 eV higher, so near that a negative U isn't shown. No positive state was found to be stable in the gap.", "That puts (0/−1) 0.41 eV below HSE06's conduction-band bottom.", "At a charge of 0, with four unpaired electrons and 94% of the atoms' spin on one Fe, it has 1 S at 2.42 Å and 3 Se at 2.55 to 2.76 Å, where Ge had 1 S at 2.44 Å and 2 Se at 2.57 Å, and lies 0.6 Å off the site. At a charge of −2, with four unpaired electrons and 94% of the atoms' spin on one Fe, it has 1 S at 2.45 Å, 3 Se at 2.59 to 2.87 Å and 2 Ge at 2.77 to 2.84 Å, where Ge had 1 S at 2.44 Å and 2 Se at 2.57 Å, and lies 0.6 Å off the site.", "The defect's own relaxation in DD-RSH-CAM gained 0.07 eV at +1, 0.13 eV at 0, 0.26 eV at −1 and 0.25 eV at −2.", "At a charge of −2 at least one starting structure didn't settle, or moved atoms too far out for this cell, and is left out. Where Fe has a partly filled d or f shell, its levels are less sure, since its starting structures and spins come from semilocal functionals, and a hybrid too can misplace such a shell. That near the conduction-band bottom, and at so high a charge, (0/−2) may not lie in the gap at all, given the error of the correction for the cell's size."]}, "run_times": ["HSE06 single point, with a search for lower states, in our DFT code (64 atoms): 454 s on 8 vCPUs (AMD EPYC).", "HSE06 relaxation, with a search for lower states, in our DFT code, 6 runs (64 atoms): 759 to 5,482 s each on 8 vCPUs (AMD EPYC, Intel Xeon).", "HSE06 band edges of the host in our DFT code, 2 runs (16 atoms): 51 to 62 s each on 16 vCPUs (AMD EPYC, Intel Xeon).", "HSE06 relaxation of the host's own cell in our DFT code (16 atoms): 236 s on 8 vCPUs (Intel Xeon).", "DD-RSH-CAM single point, with a search for lower states, in our DFT code (64 atoms): 1,006 s on 8 vCPUs (Intel Xeon).", "DD-RSH-CAM relaxation, with a search for lower states, in our DFT code, 7 runs (64 atoms): 456 to 18,144 s each on 8 vCPUs (AMD EPYC, Intel Xeon).", "DD-RSH-CAM band edges of the host in our DFT code, 2 runs (16 atoms): 79 to 171 s each on 16 vCPUs (AMD EPYC, Intel Xeon).", "DD-RSH-CAM relaxation of the host's own cell in our DFT code (16 atoms): 495 s on 8 vCPUs (Intel Xeon).", "HSE06 single point of a reference in our DFT code, 2 runs (1 to 2 atoms): 22 to 43 s each on 8 vCPUs (AMD EPYC).", "r²SCAN+rVV10 single point, with a search for lower states, in our DFT code, 3 runs (64 atoms): 70 to 261 s each on 8 vCPUs (AMD EPYC).", "r²SCAN+rVV10 single point of a reference in our DFT code, 2 runs (1 to 2 atoms): 4 to 6 s each on 8 vCPUs (AMD EPYC, Intel Xeon)."]}